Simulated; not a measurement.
{"formula": "CuAuSe4", "space_group": "P2_1/m", "property": "Seebeck coefficient against doping and temperature", "of": {"carriers": "electrons"}, "method": {"name": "Boltzmann equation at a constant relaxation time, on HSE06's bands with spin–orbit coupling, as our own script fitted them to its levels and r²SCAN's", "program": "The DFT code and BoltzTraP2 26.3.1", "known_error": "In our tests on five undoped semimetals at 300 K, it had the wrong sign in two, and missed the measured coefficients by 8 to 79 μV/K, while it gave another, Fe₂VAl, a false gap of about 1 eV. In later tests with the DFT code on ScAs and WSi₂, whose bands overlap by over 1 eV, it had the right signs, and missed their small coefficients by up to 7 μV/K. In our tests on 16 doped crystals with gaps under 1 eV in r²SCAN, it missed 66 measured coefficients by 20 μV/K in the median, and nine in ten by under 70. Our checks add no k-points between the lines that a note describes, so a value can occasionally be off by several times what they show, above all where many bands cross near an edge, as in a supercell."}, "notes": ["The undoped values hang on the gap, and the coefficient above all on the assumption that electrons and holes have the same relaxation time. At 300 K they hold only for a perfect crystal, since a real one's defects can outnumber so few carriers.", "Each mass is that of one parabolic band with as many electrons and the same conductivity or Seebeck coefficient. Those are of the electrons alone, and count the undoped crystal's own among them.", "The values without an axis are for grains of all orientations side by side. In so low a symmetry the axes are the conductivity's principal ones, which are found anew at each doping and temperature.", "While one sign of carrier conducts, the coefficient depends on how the relaxation time changes with energy, and not on its length. The second set of values has scattering in proportion to the density of states, which in doped crystals missed measurements by more, nearly always falling short, and sometimes had the wrong sign.", "Doping only moves the Fermi level in the static crystal's bands, which is crude at 10²¹ per cm³. Phonon drag and polarons are left out, and whether the crystal can be so doped or so heated isn't calculated.", "The remaining notes are on the crystal's structure and ground state.", "r²SCAN puts Cu's and Ag's filled d levels too high, so such a compound's gap is typically 0.6 to 1.1 eV too narrow, and can close."], "values": {"net_doping_per_cm3": [1e+18, 1e+19, 1e+20, 1e+21], "seebeck_coefficient_microvolt_per_K": {"300 K": [-384, -194, -59, null], "600 K": [-438, -280, -115, -56], "900 K": [-168, -311, -167, -79]}, "seebeck_coefficient_with_scattering_by_density_of_states_microvolt_per_K": {"300 K": [-342, null, -31, null], "600 K": [-404, -229, -64, 30], "900 K": [-252, -260, -95, 26]}, "seebeck_coefficient_by_axis_microvolt_per_K": {"best conducting": {"300 K": [null, null, -60, null], "600 K": [-461, -280, -116, -61], "900 K": [-342, -330, -169, -83]}, "second": {"300 K": [-384, -194, -55, null], "600 K": [-414, -274, -104, -55], "900 K": [-46, -278, -146, -85]}, "third": {"300 K": [-395, -204, -66, null], "600 K": [-314, -294, -133, -27], "900 K": [197, -241, -194, -46]}}, "conductivity_over_relaxation_time_1e18_per_ohm_m_s": {"300 K": [null, 0.93, 8.2, null], "600 K": [0.094, 0.87, 7.8, 49], "900 K": [0.31, 0.85, 7.2, 45]}, "conductivity_over_relaxation_time_by_axis_1e18_per_ohm_m_s": {"best conducting": {"300 K": [null, 2.0, 18, null], "600 K": [0.2, 1.9, 17, 110], "900 K": [0.54, 1.8, 16, 100]}, "second": {"300 K": [0.056, 0.56, 4.7, null], "600 K": [0.056, 0.51, 4.4, 22], "900 K": [0.21, 0.48, 3.8, 19]}, "third": {"300 K": [0.022, 0.22, 2.3, null], "600 K": [0.027, 0.23, 2.3, 17], "900 K": [0.19, 0.27, 2.3, 16]}}, "undoped_seebeck_coefficient_microvolt_per_K": {"300 K": null, "600 K": -127, "900 K": -91}, "undoped_seebeck_coefficient_with_scattering_by_density_of_states_microvolt_per_K": {"300 K": null, "600 K": -296, "900 K": -215}, "undoped_seebeck_coefficient_by_axis_microvolt_per_K": {"best conducting": {"300 K": null, "600 K": -412, "900 K": -308}, "second": {"300 K": 669, "600 K": 376, "900 K": 269}, "third": {"300 K": null, "600 K": -10, "900 K": 34}}, "undoped_conductivity_over_relaxation_time_1e18_per_ohm_m_s": {"300 K": 8.1e-05, "600 K": 0.031, "900 K": 0.29}, "undoped_conductivity_over_relaxation_time_by_axis_1e18_per_ohm_m_s": {"best conducting": {"300 K": null, "600 K": 0.049, "900 K": 0.46}, "second": {"300 K": 6.1e-05, "600 K": 0.023, "900 K": 0.21}, "third": {"300 K": 5.6e-05, "600 K": 0.022, "900 K": 0.21}}, "undoped_carriers_of_each_sign_per_cm3": {"300 K": 550000000000000.0, "600 K": 2.2e+17, "900 K": 2.3e+18}, "fermi_level_above_the_conduction_band_bottom_eV": {"300 K": [-0.05, 0.02, 0.17, null], "600 K": [-0.16, -0.03, 0.15, 0.5], "900 K": [-0.21, -0.1, 0.12, 0.47]}, "conductivity_mass_in_electron_masses": {"300 K": [null, 0.3, 0.34, null], "600 K": [0.32, 0.33, 0.36, 0.57], "900 K": [0.35, 0.36, 0.39, 0.62]}, "seebeck_mass_in_electron_masses": {"300 K": [0.43, 0.42, 0.43, null], "600 K": [0.43, 0.43, 0.46, 0.96], "900 K": [0.47, 0.47, 0.52, 0.91]}, "highest_power_factor_over_relaxation_time_1e10_W_per_m_K2_s": {"300 K": null, "600 K": 16, "900 K": 29}, "doping_at_that_power_factor_per_cm3": {"300 K": null, "600 K": 9e+20, "900 K": 8e+20}, "seebeck_coefficient_at_that_power_factor_microvolt_per_K": {"300 K": null, "600 K": -60, "900 K": -86}, "with_a_coefficient_of_at_least_100_microvolt_per_K": {"highest_power_factor_over_relaxation_time_1e10_W_per_m_K2_s": {"300 K": null, "600 K": null, "900 K": 27}, "doping_at_that_power_factor_per_cm3": {"300 K": null, "600 K": null, "900 K": 5e+20}, "seebeck_coefficient_at_that_power_factor_microvolt_per_K": {"300 K": null, "600 K": null, "900 K": -100}}, "gap_of_these_bands_eV": 0.52}, "structure": {"cell": {"a": 4.488, "b": 7.453, "c": 8.124, "beta": 93.62}, "sites": [["Cu", "2e", 0.4605, 0.25, 0.3385], ["Au", "2a", 0, 0, 0], ["Se", "2e", 0.5676, 0.25, 0.632], ["Se", "2e", 0.6541, 0.25, 0.0675], ["Se", "4f", 0.1038, 0.4995, 0.3054]], "relaxed_in": "r²SCAN", "starting_structure": "a measured one from the Crystallography Open Database"}, "ground_state": {"method": "r²SCAN", "program": "dft", "energy_above_hull_meV_per_atom": 0, "magnetic_order": "none"}, "notes_on_the_results": {"notes": ["The bands are r²SCAN's, corrected by a fit to HSE06's own levels at 39 k-points. Near the edges the fit misses a point that is left out of it by about 7 meV, on average.", "The bands have a gap of 0.52 eV, against a gap of 0.13 eV in r²SCAN with spin–orbit coupling. HSE06 was made self-consistent on a thin k-mesh, which can widen a narrow gap by about 0.05 eV.", "Within 0.3 eV of their bottom, the conduction bands have minima at Γ (one valley).", "The sums count the calculated bands' states within 1.2 eV of the band edges, with BoltzTraP2's limit on the Fermi function's argument (fd._FD_XMAX) set to 60. For the second set, our script finds the mean squared velocity at each energy in bins of 0.005 meV, on up to eight randomly shifted k-meshes.", "BoltzTraP2 interpolated the bands from 2,258 k-points that symmetry leaves distinct, and misses further points near the edges by about 1 meV. The crystal's lattice planes lie up to 8.1 Å apart, so each k-point near a band edge was put on a line of 16 across the zone, at right angles to those planes. As a check, the sums were repeated with lines of half as many, and with a Fourier series that is smoother from one line to the next, each time with other random shifts. That changes the given tables of Seebeck coefficients and conductivities by 5% or less, with a coefficient's size taken as at least 86 μV/K and at most 500. Any that it changes by over 5%, or doesn't give, is null, as is an axis's coefficient wherever its conductivity is. So is any mass or power factor that rests on one, or itself changes by over 10%, or whose best doping isn't settled.", "The undoped crystal's own electrons and holes change the coefficient by 10 μV/K or more up to 10¹⁸ per cm³ at 600 K and up to 10¹⁹ at 900 K, and the second set's often at heavier doping and lower temperature too. Those values hang on the gap, and on giving electrons and holes the same relaxation time.", "A Seebeck coefficient is also null where the Fermi level would lie over 0.5 eV beyond the gap, which wasn't calculated.", "The highest power factor is sought among the dopings of 10¹⁷ to 10²¹ per cm³ that give the coefficient the carriers' own sign, and leave the Fermi level within 0.5 eV of the gap. At 600 and 900 K its coefficient is under 100 μV/K in size, so the carriers' own conduction of heat would leave a poor thermoelectric."]}, "run_times": {"this_property": ["r²SCAN+SOC single point with band energies, 35 runs (12 atoms, 72 k-points): from 25 s (bands at 9 k-points) to 1.7 min (bands at 75 k-points) on 16 vCPUs, summing to 42 min.", "Gaussian-process model of a hybrid's correction to the bands, 3 runs: 1 to 2 s each on 4 vCPUs (Intel Xeon), summing to 5 s.", "HSE06+SOC single point with band energies, 4 runs (12 atoms, 16 k-points, light settings): from 1.7 min (bands at 6 k-points) to 2.0 min (bands at 9 k-points) on 32 vCPUs (AMD EPYC), summing to 7.4 min.", "BoltzTraP2, band interpolation and Boltzmann transport (12 atoms, 8 bands, 2,258 irreducible k-points): 90 s on 16 vCPUs (AMD EPYC).", "BoltzTraP2, band interpolation and Boltzmann transport, 2 runs (12 atoms, 8 bands): 62 s (2,258 irreducible k-points) and 89 s (1,710 irreducible k-points) on 4 vCPUs (AMD EPYC).", "BoltzTraP2, band interpolation and search for valleys (12 atoms, 8 bands, 464 irreducible k-points): 24 s on 4 vCPUs (AMD EPYC).", "Together these used 16 vCPU-hours."]}}